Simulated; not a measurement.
{"title": "The residual resistivity of amorphous Ni36Al24O40", "composition, at.%": {"Ni": 35.7, "Al": 24.3, "O": 40.0}, "series": ["The residual resistivity of amorphous Ni–Al–O with Ni:Al about 3:2", "The residual resistivity of amorphous Ni–Al–O with about 40 at.% O"], "method": "The Kubo–Greenwood formula, summed by our own script on the levels and velocities of plane-wave PAW DFT in VASP 6.6.1, in PBEsol, r²SCAN and LDA, all on structures that PBEsol relaxed at 520 eV on 2×2×2 k-points. Each method has one self-consistent run on each cell, on 8 other inequivalent k-points, at 400 eV, with a Gaussian smearing of 0.1 eV and the PBE PAW datasets O, Al and Ni. The moments are collinear and began parallel, but were free to turn over, and no other magnetic order was tried. Each spin's resistivity is fitted alone, and the two are combined in parallel, as if no spin flipped. PBEsol comes first, since r²SCAN tends to overestimate metals' moments. A periodic cell conducts perfectly by itself, so each one's conductivity, as a mean over directions, was summed with an added scattering rate η of 0.1 to 0.5 eV (a Lorentzian's half width), and fitted to 1/(ρ + aη) + cη. The result is the cells' mean ρ, and the extrapolation is our own. The atoms are at rest, so it leaves out phonons, as well as grain boundaries, surfaces, spin–orbit coupling and localisation beyond the cell.", "structures found by": "Three glasses of 140 atoms in a cube were quenched on the learned potential PET-MAD-XS, which has no spin, with every mass set to 40 u. Each random packing was held at 3200 K for 4 ps, cooled to 960 K at a fixed volume, in 20 ps, and then further at zero pressure. The learned potential PET-MAD relaxed its atoms, and PBEsol then relaxed those and its volume. That is a far faster quench than any real one, and a deposited film may be less dense, differently ordered, partly crystalline or of several phases.", "our tests": "We haven't tested the size of the glass's cell, or the speed of its quench.", "lab check": "This method missed its lab check on glasses. r²SCAN (or PBEsol, for one with moments) was off by a factor of 1.5 on average, where our limit for passing is 1.35, against the measured resistivities of 14 amorphous alloys of transition metals with Si, Al or N. It was too low for 12 of them, and sevenfold too low for the richest in Si. It also put two of Ti with Si in the wrong order, among three pairs that differ only in composition. All were of two elements, only one had N, and none had Cu, Ru, Rh, Ir, B, C, O or two transition metals.", "doubts": ["Its moments began parallel, and its electrons' spins never flip. Unaligned moments or spin–orbit coupling could raise the value. r²SCAN tends to overestimate metals' moments.", "Some of these results are doubtful; see the notes after them."], "results": {"PBEsol": {"the residual resistivity, in µΩ·cm": 693, "the same from each cell alone, µΩ·cm": [595, 696, 789], "the same from η of 0.2 to 0.6 eV, µΩ·cm": 652, "the same for each spin alone, along the starting moments and against them, as a mean over the cells with spin, µΩ·cm": [2900, 920], "states at the Fermi level, per eV and atom": 0.6, "mean and largest size of an atom's moment, μB": [0.23, 0.92], "each cell's net moment and the sum of its atoms' moments' sizes, μB": [[32.3, 32.4], [33.6, 33.7], [30.4, 30.5]]}, "r²SCAN": {"the residual resistivity, in µΩ·cm": 705, "the same from each cell alone, µΩ·cm": [712, 784, 619], "the same from η of 0.2 to 0.6 eV, µΩ·cm": 687, "the same for each spin alone, along the starting moments and against them, as a mean over the cells with spin, µΩ·cm": [1500, 1400], "states at the Fermi level, per eV and atom": 0.33, "mean and largest size of an atom's moment, μB": [0.28, 1.15], "each cell's net moment and the sum of its atoms' moments' sizes, μB": [[41.2, 41.3], [39.0, 39.2], [38.2, 38.4]]}, "LDA": {"the residual resistivity, in µΩ·cm": 651, "the same from each cell alone, µΩ·cm": [578, 655, 720], "the same from η of 0.2 to 0.6 eV, µΩ·cm": 620, "the same for each spin alone, along the starting moments and against them, as a mean over the cells with spin, µΩ·cm": [2700, 880], "states at the Fermi level, per eV and atom": 0.65, "mean and largest size of an atom's moment, μB": [0.21, 0.86], "each cell's net moment and the sum of its atoms' moments' sizes, μB": [[30.1, 30.1], [31.5, 31.5], [28.4, 28.5]]}}, "the methods' range, as % of their mean": 8, "the relaxed cells, in PBEsol": {"density, g/cm³": 4.9, "shortest and typical distance from an atom of the first element to the nearest of the second, Å": {"Al–Al": [2.56, 2.82], "Al–Ni": [2.28, 3.06], "Al–O": [1.7, 1.75], "Ni–Ni": [2.2, 2.32], "Ni–O": [1.79, 1.98], "O–O": [2.36, 2.56]}}, "the first cell": {"vectors, Å": [[11.8, 0.0, 0.0], [0.0, 11.8, 0.0], [0.0, 0.0, 11.8]], "atoms, Å": [["O", 0.86, 2.42, 11.54], ["O", 6.77, 2.97, 0.61], ["O", 7.48, 3.4, 10.01], ["O", 10.91, 0.42, 7.39], ["O", 0.75, 0.06, 9.91], ["O", 8.48, 11.21, 0.57], ["O", 11.46, 0.01, 4.81], ["O", 6.52, 11.4, 5.66], ["O", 10.99, 0.32, 0.05], ["O", 10.52, 9.49, 0.22], ["O", 2.97, 2.91, 8.67], ["O", 11.7, 2.7, 8.9], ["O", 10.06, 2.94, 6.5], ["O", 10.37, 11.56, 2.55], ["O", 4.07, 9.98, 1.7], ["O", 5.94, 0.53, 8.16], ["O", 2.88, 0.2, 0.45], ["O", 2.06, 0.42, 4.84], ["O", 8.5, 10.92, 7.76], ["O", 3.03, 2.81, 1.69], ["O", 6.53, 9.45, 0.96], ["O", 8.87, 9.24, 2.62], ["O", 5.51, 3.11, 8.14], ["O", 0.8, 1.1, 2.14], ["O", 3.71, 5.74, 8.18], ["O", 7.24, 8.64, 6.55], ["O", 1.33, 2.03, 6.65], ["O", 10.63, 2.59, 3.07], ["O", 8.55, 1.01, 4.21], ["O", 6.6, 10.99, 3.08], ["O", 7.56, 0.38, 10.39], ["O", 4.92, 1.06, 3.2], ["O", 10.5, 10.19, 9.65], ["O", 9.94, 1.34, 9.8], ["O", 1.56, 10.97, 7.22], ["O", 7.76, 9.47, 10.39], ["O", 4.82, 4.47, 10.41], ["O", 1.84, 7.67, 7.07], ["O", 6.41, 2.08, 5.28], ["O", 5.69, 0.35, 0.67], ["O", 1.19, 4.87, 7.62], ["O", 9.39, 2.01, 0.73], ["O", 11.21, 9.34, 7.16], ["O", 9.1, 10.23, 5.11], ["O", 3.49, 0.13, 9.41], ["O", 4.02, 1.24, 6.77], ["O", 3.28, 3.04, 4.57], ["O", 6.05, 8.33, 3.51], ["O", 1.81, 9.41, 9.14], ["O", 3.5, 8.3, 11.44], ["O", 8.26, 1.92, 7.91], ["O", 1.53, 10.36, 2.73], ["O", 1.67, 6.8, 9.9], ["O", 5.19, 10.4, 10.85], ["O", 1.3, 9.75, 11.68], ["O", 4.88, 1.8, 10.42], ["Al", 5.95, 3.1, 10.83], ["Al", 1.95, 1.68, 0.93], ["Al", 2.03, 11.19, 8.94], ["Al", 0.61, 0.39, 6.28], ["Al", 1.15, 9.22, 7.46], ["Al", 7.13, 9.37, 2.6], ["Al", 1.98, 8.43, 10.61], ["Al", 4.97, 9.05, 0.22], ["Al", 1.34, 3.17, 8.0], ["Al", 2.37, 10.39, 1.18], ["Al", 7.76, 10.27, 6.24], ["Al", 7.6, 0.41, 8.67], ["Al", 7.31, 3.52, 8.23], ["Al", 6.79, 0.64, 4.13], ["Al", 4.2, 4.16, 8.75], ["Al", 4.38, 0.21, 11.07], ["Al", 2.8, 1.77, 5.64], ["Al", 4.18, 2.9, 3.05], ["Al", 10.17, 1.96, 8.07], ["Al", 0.96, 0.01, 3.55], ["Al", 5.15, 11.37, 2.14], ["Al", 9.81, 11.59, 4.26], ["Al", 8.5, 3.52, 0.87], ["Al", 5.71, 0.95, 6.48], ["Al", 9.11, 0.73, 11.28], ["Al", 10.83, 1.33, 1.7], ["Al", 4.37, 1.52, 8.63], ["Al", 6.95, 10.77, 11.45], ["Al", 9.45, 9.05, 10.53], ["Al", 10.28, 10.64, 7.93], ["Al", 11.66, 10.66, 11.01], ["Al", 9.64, 10.34, 1.52], ["Al", 11.66, 1.55, 10.35], ["Al", 2.03, 6.3, 8.19], ["Ni", 6.54, 3.39, 3.8], ["Ni", 3.82, 6.79, 4.77], ["Ni", 11.71, 5.43, 6.31], ["Ni", 7.3, 7.63, 10.28], ["Ni", 7.91, 5.12, 10.81], ["Ni", 6.63, 7.46, 7.86], ["Ni", 5.97, 5.92, 9.47], ["Ni", 9.58, 8.44, 4.3], ["Ni", 7.86, 6.82, 4.15], ["Ni", 0.19, 6.03, 1.64], ["Ni", 5.96, 4.43, 1.74], ["Ni", 1.89, 8.79, 3.73], ["Ni", 4.15, 8.22, 3.01], ["Ni", 10.98, 7.75, 6.09], ["Ni", 4.9, 6.16, 6.78], ["Ni", 8.76, 2.8, 3.39], ["Ni", 11.72, 7.53, 3.63], ["Ni", 8.22, 5.94, 8.61], ["Ni", 9.8, 6.69, 2.49], ["Ni", 9.5, 6.77, 10.38], ["Ni", 2.12, 4.57, 1.86], ["Ni", 2.64, 4.81, 4.4], ["Ni", 8.25, 4.65, 4.82], ["Ni", 8.07, 5.08, 2.57], ["Ni", 2.14, 6.68, 2.91], ["Ni", 6.03, 1.94, 1.9], ["Ni", 5.97, 6.3, 0.08], ["Ni", 9.44, 4.71, 6.96], ["Ni", 8.22, 2.6, 5.94], ["Ni", 6.19, 6.7, 2.42], ["Ni", 10.67, 7.57, 0.48], ["Ni", 1.53, 6.97, 5.28], ["Ni", 4.2, 5.52, 2.77], ["Ni", 0.31, 4.19, 0.18], ["Ni", 8.7, 7.11, 6.44], ["Ni", 10.63, 3.68, 4.83], ["Ni", 11.71, 6.2, 10.52], ["Ni", 10.45, 4.38, 2.52], ["Ni", 7.07, 5.38, 6.63], ["Ni", 10.45, 6.53, 8.15], ["Ni", 10.05, 5.31, 0.32], ["Ni", 4.03, 4.82, 0.35], ["Ni", 0.43, 5.25, 3.91], ["Ni", 5.84, 5.48, 4.53], ["Ni", 3.75, 6.97, 1.02], ["Ni", 10.15, 4.66, 9.56], ["Ni", 8.17, 6.72, 0.73], ["Ni", 1.89, 5.93, 11.78], ["Ni", 10.11, 6.07, 4.73], ["Ni", 6.03, 7.66, 5.39]]}, "notes_on_the_results": {"doubts": ["In PBEsol, r²SCAN and LDA the cells have so few levels near the Fermi level, in one spin, that the extrapolation is doubtful.", "Above about 300 µΩ·cm, localisation and the functionals' too small gaps matter, so the true value may be far higher.", "Its elements have begun to part, on the scale of the whole cell, so the value may depend on the cell's size.", "A glass has a void, whose middle is 3.1 Å from any atom."]}, "run_times": ["melting and quenching, on the learned potential PET-MAD-XS, 3 runs (140 atoms): 1,007 to 1,189 s each on 4 vCPUs (AMD EPYC).", "relaxations with the learned potential PET-MAD, and not DFT, 3 runs (140 atoms): 34 to 85 s each on 4 vCPUs (AMD EPYC).", "PBEsol test for moments, in VASP, 3 runs (140 atoms): 881 to 1,337 s each on 32 vCPUs (AMD EPYC).", "PBEsol relaxation, in VASP, 5 runs (140 atoms): 657 to 6,479 s each on 32 vCPUs (AMD EPYC).", "r²SCAN single point with optical matrix elements, in VASP, 3 runs (140 atoms): 3,494 to 5,688 s each on 32 vCPUs (AMD EPYC, Intel Xeon).", "PBEsol single point with optical matrix elements, in VASP, 3 runs (140 atoms): 1,775 to 2,740 s each on 32 vCPUs (AMD EPYC).", "LDA single point with optical matrix elements, in VASP, 3 runs (140 atoms): 3,048 to 3,227 s each on 32 vCPUs (AMD EPYC)."]}